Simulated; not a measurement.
{"formula": "CsNaAl2Cl8", "space_group": "R-3", "property": "effective masses", "method": {"name": "r²SCAN+rVV10 without spin–orbit coupling or phonons, as the bare bands' conductivity masses, averaged over each edge's carriers at 300 K", "program": "The DFT code and BoltzTraP2 26.3.1", "known_error": "We have no test on bands as narrow as its holes', whose masses depend strongly on the functional, and whose real carriers often hop as small polarons, while in our tests the electrons' masses of 12 semiconductors were 8% off HSE06's."}, "notes": ["A carrier's mass is the harmonic mean over directions.", "The distance to the next band is the least at one k-point, among the states within 0.1 eV of the edge.", "Spin–orbit coupling splits a degenerate valence top, and can make the holes' density-of-states mass lighter.", "The remaining notes are on the crystal's structure and ground state.", "The gap of a halide in r²SCAN+rVV10 is typically 25 to 35% too narrow, by our tests."], "structure": {"cell": {"a": 6.426, "c": 27.564}, "sites": [["Cs", "3a", 0, 0, 0], ["Na", "3b", 0, 0, 0.5], ["Al", "6c", 0, 0, 0.25], ["Cl", "6c", 0, 0, 0.3278], ["Cl", "18f", 0.0164, 0.3254, 0.7744]], "relaxed_in": "r²SCAN+rVV10", "starting_structure": "a calculated one from the Alexandria database"}, "values": {"electron_mass_mₑ": 0.44, "electron_masses_by_direction_mₑ": {"in the ab plane": 0.43, "along c": 0.46}, "electron_density_of_states_mass_mₑ": 0.43, "effective_density_of_conduction_states_at_300_K_per_cm3": 7.2e+18, "conduction_bottom_at": "Γ", "distance_to_the_next_conduction_band_eV": 1.24, "hole_mass_mₑ": 9.9, "hole_masses_by_direction_mₑ": {"in the ab plane": 10, "along c": 9.3}, "hole_density_of_states_mass_mₑ": 23, "effective_density_of_valence_states_at_300_K_per_cm3": 2.7e+21, "valence_top_at": "Γ", "distance_to_the_next_valence_band_eV": 0.0}, "ground_state": {"method": "r²SCAN+rVV10", "program": "dft", "energy_above_hull_meV_per_atom": 0, "magnetic_order": "none"}, "notes_on_the_results": {"notes": ["Two bands meet at the valence top, to within 5 meV."]}, "run_times": {"this_property": ["r²SCAN+rVV10 single point with band energies, 5 runs (12 atoms, 32 k-points): from 6 s (bands at 35 k-points) to 13 s (bands at 320 k-points) on 16 vCPUs (AMD EPYC), summing to 50 s.", "r²SCAN+rVV10 single point with band energies (12 atoms, 32 k-points, bands at 1 k-point): 6 s on 4 vCPUs (Intel Xeon).", "BoltzTraP2, band interpolation and Boltzmann transport (12 atoms, 8 bands, 536 irreducible k-points): 7 s on 4 vCPUs (Intel Xeon).", "Together these used 14 vCPU-minutes."]}}